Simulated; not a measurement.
{"what": "The passage of one Sr atom through monolayer 1H-MoSe₂ with O in place of one Se of the upper face.", "series": ["Metals through monolayer 1H-MoSe₂ with O in place of one Se of the upper face (the metal changes)", "Sr through openings in monolayer 1H-MoSe₂ (the opening changes)", "Sr through sheets with O in place of one chalcogen of the upper face (the sheet changes)"], "method": "Plane-wave PAW DFT in our DFT code, with a smooth cutoff about 540 eV, Gaussian smearing of 0.01 eV, a dipole correction and a search for lower electronic states at each minimum and top. Structures, and every value that names no other method, are from r²SCAN+rVV10 on Γ alone, at its own lattice constant. The values of HSE06+rVV10, rev-vdW-DF2, RPBE are single points at those structures, and not their own minima or saddles. HSE06's rVV10 has our DFT code's own fitted damping. RPBE has no dispersion. Each value under energies includes the change that r²SCAN+rVV10 gave on a Γ-centred 3×3 k-mesh. The periodic cell is neutral, with one guest, and the sheet free-standing, with no substrate, metal film or field. Energies are static, with no zero-point or thermal terms, and with collinear spin and no spin–orbit coupling.", "search": "The learned potential PET-MAD-S 1.6 proposed the structures: it dropped the atom on up to ten spots of each face (or of one, where they're alike) and put it at 16 random places in the sheet, all within 2.5 Å of the defect's middle, and relaxed 7 ways through, of which 3 had their minima relaxed in DFT. The minima and tops given here were then relaxed in r²SCAN+rVV10, with every atom free and the cell fixed, the tops by a climbing elastic band. The atom was also dropped into the widest channel in r²SCAN+rVV10 itself. The path is the lowest over all those hops, which may be joined through copies by symmetry. Hops that looked far lower than the highest weren't climbed. No path was tried on which the atom stays behind in place of one of the sheet's, so a lower route may exist.", "lab_check": "The barriers are unchecked, as we found no measured one for a metal's passage through a known opening. Against related measurements, mostly on supported sheets or bulk crystals, r²SCAN+rVV10 missed two of our marks. Taking a top under the free atom's energy plus 0.3 eV as passable, it gave 4 of 5 reported outcomes (3 of them inferred with DFT's help), but not the only one that was blocked, Au at bilayer silica. For K on graphene it gave a binding 46% (0.46 eV) stronger, and a height just over 7% lower, than those on graphite, against marks of 25% and 7%. It met our marks on 6 bond lengths in graphene's holes (1.2% off on average; 4 are EXAFS fits of N-doped carbon powders) and on adatoms' sites and magnetism (5 of 6 right, but not Co's site).", "known_errors": "The search can miss a lower path or minimum. A second one, with other random starts and twice the effort, moved 5 of 58 random cases' barriers by over 0.1 eV: one down by 0.4 eV (53%), and four up by 8 to 14%. Another learned potential led DFT to a barrier over 0.1 eV lower in 2 of 27 (by 4 to 5%), and to such a deeper minimum in 1 of 28 (by 7% of its binding). Cells about twice as large moved 10 barriers by 0.05 eV on average (1.5% of their mean, but 45% of the smallest), and their binding energies by up to 7%, though the cases that depend most on the k-mesh weren't among them. In 4 cases VASP, on the same structures, differed by up to 0.02 eV in the barrier (at most 8%) and up to 0.13 eV in the binding energy (29% of that one).", "definitions": "A minimum counts if the guest has pulled none of the sheet's atoms from its place and lies within 3.3 Å of the defect's axis, or else only where no other was found. A landing is the lowest such one that an atom dropped from that side relaxed into, which can lie within the sheet, or at which the proposed paths stopped at over 2.2 Å from the middle on that side, if the way from there has the same top. A barrier is the path's top over that landing, so it leaves out the energy to get away again afterwards. The binding energy is the free atom's and the empty sheet's, less that of the deepest minimum that counts, which needn't lie on the path. A height is over the sheet's middle plane, as that lies about the atom. The solid metal is fcc Sr.", "empty_sheet": {"cell": "Mo27Se53O1", "unstrained_lattice_constant_A": 3.304, "faces_are_alike": false, "widest_straight_channel_radius_to_the_nuclei_A": 1.83, "cell_moment_muB": {"r²SCAN+rVV10": 0.0, "HSE06+rVV10": 0.0, "rev-vdW-DF2": 0.0, "RPBE": 0.0}, "highest_filled_and_lowest_empty_level_from_the_upper_vacuum_eV": {"r²SCAN+rVV10": [-5.63, -4.09], "HSE06+rVV10": [-5.86, -3.95]}, "about": "This is the lowest form that was found from starts near the plain cut. One whose atoms have hopped to other sites could be lower.", "largest_move_as_the_opening_relaxed_A": 0.25}, "free_atom_moment_muB": {"r²SCAN+rVV10": 0.0, "HSE06+rVV10": 0.0, "rev-vdW-DF2": 0.0, "RPBE": 0.0}, "outcome": "In r²SCAN+rVV10 the cell's moment is 2 μB at the upper landing and 0 at the top, so the barrier assumes that the spin changes freely on the way.", "energies": {"barrier_from_above_eV": {"r²SCAN+rVV10": 5.52, "HSE06+rVV10": 4.91, "rev-vdW-DF2": 5.15, "RPBE": 5.32}, "barrier_from_below_eV": {"r²SCAN+rVV10": 4.36, "HSE06+rVV10": 3.72, "rev-vdW-DF2": 4.22, "RPBE": 4.6}, "binding_energy_eV": {"r²SCAN+rVV10": 2.66, "HSE06+rVV10": 2.55, "rev-vdW-DF2": 1.95, "RPBE": 1.18}, "top_over_the_free_atom_eV": {"r²SCAN+rVV10": 2.86, "HSE06+rVV10": 2.36, "rev-vdW-DF2": 3.2, "RPBE": 4.14}, "deepest_minimum_over_the_solid_metal_eV": {"r²SCAN+rVV10": -0.68}, "top_over_the_solid_metal_eV": {"r²SCAN+rVV10": 4.84}, "deepest_minimum_over_an_adatom_on_the_perfect_sheet_eV": {"r²SCAN+rVV10": -1.2, "HSE06+rVV10": -1.25, "rev-vdW-DF2": -0.95, "RPBE": -0.77}, "top_over_an_adatom_on_the_perfect_sheet_eV": {"r²SCAN+rVV10": 4.32, "HSE06+rVV10": 3.66, "rev-vdW-DF2": 4.2, "RPBE": 4.55}}, "agreement": {"barrier_from_above": "The 4 functionals span 0.61 eV (11% of r²SCAN+rVV10's value), and agree on the sign.", "binding_energy": "The 4 functionals span 1.48 eV (56% of r²SCAN+rVV10's value), and agree on the sign.", "top_over_the_free_atom": "The 4 functionals span 1.78 eV (62% of r²SCAN+rVV10's value), and agree on the sign."}, "rates": {"about": "log₁₀ of the passages a second of an atom at the upper landing, by Arrhenius's law with an assumed, and not calculated, attempt frequency of 10¹³ per second. It leaves out getting away on the far side, and the atom's leaving by easier ways.", "at_100_C": {"r²SCAN+rVV10": -61.6, "HSE06+rVV10": -53.3, "rev-vdW-DF2": -56.6, "RPBE": -58.9, "spread_in_decades": 8.2}, "at_400_C": {"r²SCAN+rVV10": -28.3, "HSE06+rVV10": -23.8, "rev-vdW-DF2": -25.6, "RPBE": -26.8, "spread_in_decades": 4.6}}, "landing_from_above": {"height_A": 3.15, "nearest_neighbours_A": {"O": [2.2], "Se": [3.13, 3.13], "Mo": [3.52, 3.52]}, "guest_hirshfeld_moment_muB": 0.0, "guest_bader_charge_e": 1.6, "largest_move_of_a_sheet_atom_A": 0.12, "cell_moment_muB": {"r²SCAN+rVV10": 2.0, "HSE06+rVV10": 2.0, "rev-vdW-DF2": 2.0, "RPBE": 2.0}, "highest_filled_and_lowest_empty_level_from_the_upper_vacuum_eV": {"r²SCAN+rVV10": [-3.43, -3.2], "HSE06+rVV10": [-3.62, -3.16]}}, "landing_from_below": {"height_A": -3.96, "nearest_neighbours_A": {"Se": [3.02, 3.02, 3.07]}, "guest_hirshfeld_moment_muB": 0.61, "guest_bader_charge_e": 1.11, "largest_move_of_a_sheet_atom_A": 0.1, "cell_moment_muB": {"r²SCAN+rVV10": 2.0, "HSE06+rVV10": 2.0, "rev-vdW-DF2": 2.0, "RPBE": 2.0}, "highest_filled_and_lowest_empty_level_from_the_upper_vacuum_eV": {"r²SCAN+rVV10": [-4.22, -4.12], "HSE06+rVV10": [-4.27, -3.99]}}, "top_of_the_path": {"height_A": -0.37, "nearest_neighbours_A": {"O": [2.23], "Mo": [2.52, 2.99, 2.99, 3.51, 3.51], "Se": [2.68, 2.96, 2.96, 3.32, 3.32]}, "guest_hirshfeld_moment_muB": 0.0, "guest_bader_charge_e": 1.26, "sheet_bonds_opened": ["Mo–O from 2.06 to 4.36 Å", "Mo–Se from 2.54 to 5.04 Å"], "sheet_bonds_made": ["Mo–Se from 4.30 to 2.59 Å", "Mo–Se from 4.24 to 2.58 Å"], "largest_move_of_a_sheet_atom_A": 1.89, "cell_moment_muB": {"r²SCAN+rVV10": 0.0, "HSE06+rVV10": 0.0, "rev-vdW-DF2": 0.0, "RPBE": 0.0}, "highest_filled_and_lowest_empty_level_from_the_upper_vacuum_eV": {"r²SCAN+rVV10": [-5.1, -4.54], "HSE06+rVV10": [-5.46, -4.45]}, "energy_of_bending_the_sheet_alone_eV": 6.35}, "path": {"about": "From above to below, in r²SCAN+rVV10, without the finer mesh. Energies count from the landing from above, and the images' include the smearing's entropy.", "steps": [{"minimum_eV": 0.0, "height_A": 3.15, "nearest_neighbours_A": {"O": [2.2], "Se": [3.13, 3.13], "Mo": [3.52, 3.52]}}, {"hop": "climbed", "top_eV": 5.67, "images_height_A": [3.15, 2.95, 2.45, 0.92, -0.37, -1.51, -3.18, -3.51, -3.96], "images_eV": [0.0, 1.13, 2.97, 5.0, 5.67, 5.3, 4.18, 3.45, 1.27], "images_cell_moment_muB": [2.0, 0.0, 0.0, 0.0, 0.0, 0.0, 0.0, 0.0, 2.0]}, {"minimum_eV": 1.27, "height_A": -3.96, "nearest_neighbours_A": {"Se": [3.02, 3.02, 3.07]}}], "crosses_this_far_from_the_axis_A": 1.2, "higher_paths_tops_eV": [6.55, 6.64]}, "structures": {"about": "Cartesian positions in Å, from r²SCAN+rVV10, of the guest and of 24 of the sheet's atoms about its way.", "cell": [[14.866, 8.583, 0.0], [-14.866, 8.583, 0.0], [0.0, 0.0, 17.0]], "empty": ["Mo 3.28 -1.89 -0.03", "Mo 1.55 0.89 -0.09", "Se 3.20 0.01 1.62", "Se 3.30 0.01 -1.68", "Se -4.94 2.85 1.67", "Se -4.96 2.86 -1.65", "Mo -1.55 0.89 -0.10", "O 0.00 0.00 0.93", "Se 0.00 0.00 -1.90", "Mo -3.29 3.79 0.00", "Se -1.61 2.77 1.62", "Se -1.66 2.85 -1.68", "Mo 0.00 3.79 -0.03", "Se 1.61 2.77 1.62", "Se 1.66 2.85 -1.68", "Mo -3.28 -1.90 -0.03", "Se -1.59 -2.78 1.62", "Se -1.64 -2.86 -1.68", "Mo 0.00 -1.78 -0.10", "Se 1.59 -2.78 1.62", "Se 1.64 -2.86 -1.68", "Mo -4.93 0.96 0.00", "Se -3.20 0.01 1.62", "Se -3.30 0.01 -1.68"], "landing_from_above": ["Sr 0.00 0.47 2.96", "Mo 3.29 -1.91 -0.04", "Mo 1.60 0.92 -0.15", "Se 3.19 -0.01 1.62", "Se 3.33 0.00 -1.70", "Se -4.95 2.86 1.68", "Se -4.97 2.87 -1.63", "Mo -1.60 0.92 -0.15", "O 0.00 -0.03 0.81", "Se 0.00 0.00 -1.93", "Mo -3.31 3.81 0.02", "Se -1.61 2.79 1.62", "Se -1.67 2.89 -1.69", "Mo 0.00 3.81 -0.03", "Se 1.61 2.79 1.62", "Se 1.67 2.89 -1.69", "Mo -3.29 -1.91 -0.04", "Se -1.59 -2.78 1.60", "Se -1.67 -2.89 -1.71", "Mo 0.00 -1.86 -0.15", "Se 1.59 -2.78 1.60", "Se 1.67 -2.89 -1.71", "Mo -4.94 0.96 0.02", "Se -3.19 -0.01 1.62", "Se -3.33 0.00 -1.70"], "landing_from_below": ["Sr -1.87 1.08 -4.07", "Mo 3.28 -1.89 -0.03", "Mo 1.57 0.90 -0.12", "Se 3.20 0.01 1.61", "Se 3.33 0.01 -1.69", "Se -4.95 2.86 1.67", "Se -4.99 2.88 -1.66", "Mo -1.52 0.88 -0.15", "O 0.01 -0.01 0.86", "Se 0.06 -0.03 -1.97", "Mo -3.34 3.82 -0.01", "Se -1.62 2.75 1.57", "Se -1.67 2.91 -1.68", "Mo 0.03 3.79 -0.03", "Se 1.62 2.76 1.61", "Se 1.69 2.86 -1.70", "Mo -3.27 -1.92 -0.03", "Se -1.58 -2.78 1.61", "Se -1.63 -2.89 -1.70", "Mo 0.01 -1.81 -0.12", "Se 1.59 -2.78 1.61", "Se 1.66 -2.89 -1.69", "Mo -4.98 0.98 -0.01", "Se -3.20 0.03 1.57", "Se -3.35 -0.01 -1.68"], "top_of_the_path": ["Sr -1.04 0.60 -0.54", "Mo 3.47 -2.00 -0.07", "Mo 1.94 0.71 -0.23", "Se 3.40 -0.10 1.61", "Se 3.64 -0.12 -1.79", "Se -4.91 2.83 1.64", "Se -4.96 2.86 -1.57", "Mo -3.18 1.84 -0.02", "O 0.54 -0.31 0.75", "Se 0.71 -0.41 -2.30", "Mo -3.32 4.31 0.03", "Se -1.69 3.04 1.62", "Se -1.79 3.21 -1.72", "Mo 0.00 3.91 -0.05", "Se 1.57 2.62 1.51", "Se 1.63 2.78 -1.71", "Mo -3.39 -1.96 -0.05", "Se -1.49 -2.67 1.51", "Se -1.59 -2.80 -1.71", "Mo 0.35 -2.03 -0.23", "Se 1.79 -2.89 1.61", "Se 1.93 -3.10 -1.79", "Mo -5.40 0.72 0.03", "Se -3.48 -0.05 1.62", "Se -3.67 -0.06 -1.72"]}, "run_times": ["relaxation with r²SCAN+rVV10 in our DFT code (3 atoms): 7 s on 8 vCPUs (AMD EPYC).", "starting structures, relaxed by the learned potential PET-MAD-S 1.6 (81 atoms): 52 s on 4 vCPUs (AMD EPYC).", "r²SCAN+rVV10 relaxations in our DFT code, with searches for lower electronic states, 12 runs (81 to 82 atoms): 172 to 2,670 s each on 16 vCPUs (AMD EPYC, AMD EPYC 9755, Intel Xeon).", "a search for resting places and paths, by the learned potential PET-MAD-S 1.6 (82 atoms): 1,104 s on 8 vCPUs (AMD EPYC).", "r²SCAN+rVV10 climbing elastic band in our DFT code, with a search for lower electronic states at its top, 3 runs (82 atoms): 5,092 to 6,397 s each on 16 vCPUs (Intel Xeon).", "single points in our DFT code, with searches for lower electronic states, by r²SCAN+rVV10, rev-vdW-DF2, RPBE, 5 runs (1 to 82 atoms): 61 to 3,879 s each on 16 vCPUs (AMD EPYC, Intel Xeon).", "HSE06+rVV10 single point in our DFT code, started from r²SCAN+rVV10's, with searches for lower electronic states, 4 runs (1 to 82 atoms): 23 to 97 s each on one H100.", "single points in our DFT code, with searches for lower electronic states, by r²SCAN+rVV10 (81 atoms): 575 s on 16 vCPUs (AMD EPYC 9755).", "HSE06+rVV10 single point in our DFT code, started from r²SCAN+rVV10's, with searches for lower electronic states (81 atoms): 54 s on one H200.", "r²SCAN+rVV10 relaxation of the solid metal in our DFT code (1 atoms): 98 s on 8 vCPUs (Intel Xeon)."]}